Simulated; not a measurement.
{"formula": "CsTlGe2F6", "space_group": "C2/c", "property": "relaxed structure and formation energy", "method": {"name": "r²SCAN", "program": "our DFT code", "known_error": "On oxides and halides in our tests, it missed measured formation enthalpies by 0.07 eV per atom and volumes by 1% on average. Its competing phases and elements may have used any of our builds. Put on one zero, their energies agreed within 0.13 meV per atom in nine of ten, but about one magnetic run in fifty ended in another state."}, "notes": ["A learned potential took the relaxation's first steps, and DFT finished it. No distortion of lower symmetry was looked for, except any that an order of spins or orbitals brings, so the crystal may be unstable against one.", "The values with spin–orbit coupling rest on a further run, with no atom moved. All the others leave it out. In our tests on six compounds, our DFT code and VASP differed by 0.01 eV per atom on average in the coupling's effect on the formation energy.", "The hull is built from a list of measured and predicted phases of these elements, in the same method. Most of those were relaxed by a learned potential and then loosely by DFT, which in a few left the potential's cell as it was.", "Without spin–orbit coupling, which lowers free atoms of Tl, Pb, Bi and Po, the cohesive energy is too high.", "A label such as F1 counts that element's sites, in the structure's order.", "The formation energy is relative to bcc Cs, hcp Tl, diamond Ge and F₂ molecules.", "Our list of phases has no other structure of this formula, so none was compared.", "Without spin–orbit coupling, the gap in r²SCAN of a halide of Tl or Pb is typically about 10% too narrow.", "With spin–orbit coupling a gap in r²SCAN is usually too narrow, so it needn't be nearer the real one than the gap without."], "structure": {"cell": {"a": 9.622, "b": 12.001, "c": 7.664, "beta": 106.85}, "sites": [["Cs", "4e", 0, 0.1582, 0.25], ["Tl", "4e", 0, 0.5556, 0.25], ["Ge", "8f", 0.1796, 0.1423, 0.8205], ["F", "8f", 0.1185, 0.3646, 0.1014], ["F", "8f", 0.1778, 0.0455, 0.6359], ["F", "8f", 0.1801, 0.2661, 0.6807]], "relaxed_in": "r²SCAN", "before_relaxation": {"source": "a calculated one from the Alexandria database", "space_group": "C2/c", "cell": {"a": 9.885, "b": 12.211, "c": 7.831, "beta": 106.38}, "sites": [["Cs", "4e", 0, 0.1651, 0.25], ["Tl", "4e", 0, 0.5587, 0.25], ["Ge", "8f", 0.1784, 0.1383, 0.8179], ["F", "8f", 0.1212, 0.3704, 0.1025], ["F", "8f", 0.1733, 0.0429, 0.6305], ["F", "8f", 0.181, 0.2653, 0.6842]]}}, "values": {"formation_energy_eV_per_atom": -2.387, "energy_above_hull_meV_per_atom": 78, "cohesive_energy_eV_per_atom": 3.97, "band_gap_eV": 3.74, "gap_is_direct": false, "least_direct_gap_eV": 3.84, "density_g_per_cm3": 4.68, "volume_Å3_per_atom": 21.17, "magnetic_order": "none", "formation_energy_with_spin_orbit_eV_per_atom": -2.366, "band_gap_with_spin_orbit_eV": 3.52, "least_direct_gap_with_spin_orbit_eV": 3.62, "dimensions_of_bonding": 3, "is_polar": false, "nearest_neighbours_Å": {"Ge–F": 1.83, "Tl–F": 2.77, "Cs–F": 3.08}, "neighbours": {"Cs": "10 F at 3.08 to 3.50 Å", "Tl": "8 F at 2.77 to 3.21 Å", "Ge": "3 F (2 at 1.83 and 1 at 1.86 Å) [GeF₃ trigonal pyramid]", "F1": "1 Ge at 1.86 Å, 2 Tl at 2.77 and 2.93 Å and 1 Cs at 3.08 Å", "F2": "1 Ge at 1.83 Å, 1 Tl at 3.21 Å and 2 Cs at 3.25 Å", "F3": "1 Ge at 1.83 Å, 1 Tl at 2.90 Å and 2 Cs at 3.10 and 3.50 Å"}, "shortest_distances_of_other_pairs_Å": {"Ge–Ge": 3.31, "Tl–Ge": 3.94, "Cs–Ge": 3.97}, "lowest_mixture_of_other_formulas": [{"formula": "Cs2GeF6", "space_group": "Fm-3m", "share_of_atoms": 0.45, "formation_energy_eV_per_atom": -3.017, "structure_is_from": "the Materials Project"}, {"formula": "Tl2GeF6", "space_group": "P-3m1", "share_of_atoms": 0.45, "formation_energy_eV_per_atom": -2.462, "structure_is_from": "the Materials Project"}, {"formula": "Ge", "share_of_atoms": 0.1}], "energy_above_that_mixture_meV_per_atom": 78}, "notes_on_the_results": {"notes": ["Through its 8 F, Tl shares edges with 2 Tl and 2 Ge, and corners with 4 Ge. Through its 3 F, Ge shares an edge with 1 Tl, and corners with 2 Tl. That count leaves out Cs.", "No moments survive from a start with parallel spins.", "The band gap is indirect, from the zone-boundary point k = (0, 1, 0) to a point near k = (0.56, 0.12, 0.03). The least direct gap lies at a point near k = (0.22, 0.94, 0.03). Here k is in the reciprocal axes of the conventional cell."]}, "run_times": {"relaxation_and_ground_state": ["The learned potential PET-MAD, first guess at the structure, which DFT may not use (20 atoms): 19 s on 4 vCPUs (AMD EPYC).", "Our DFT code, r²SCAN single point, 2 runs (20 atoms): 16 s (3×3×3 k-mesh, spin-polarised) and 18 s (18 k-points) on 4 vCPUs.", "Our DFT code, r²SCAN relaxation, 2 runs (20 atoms): 17 s (3×3×3 k-mesh, 9 steps) and 19 s (96 k-points, 2 steps) on 16 vCPUs (Intel Xeon).", "Our DFT code, r²SCAN single point with band energies, 3 runs (20 atoms, 3×3×3 k-mesh): from 8 s (bands at 34 k-points) to 15 s (bands at 49 k-points) on 16 vCPUs (Intel Xeon), summing to 34 s.", "Our DFT code, r²SCAN+SOC single point with band energies, 2 runs (20 atoms, 18 k-points): 17 s (bands at 13 k-points) and 20 s (with a search for the band edges over many further k-points) on 16 vCPUs (Intel Xeon).", "Together these used 32 vCPU-minutes."]}}